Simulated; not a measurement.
{"formula": "Ba3WO6", "space_group": "P2_1/c", "property": "relaxed structure and formation energy", "method": {"name": "r²SCAN", "program": "dft", "known_error": "On oxides and halides in our tests, it missed measured formation enthalpies by 0.07 eV per atom and volumes by 1% on average. Its competing phases and elements may have used any of our builds. Put on one zero, their energies agreed within 0.13 meV per atom in nine of ten, but about one magnetic run in fifty ended in another state."}, "notes": ["A learned potential took the relaxation's first steps, and DFT finished it. No distortion of lower symmetry was looked for, except any that an order of spins or orbitals brings, so the crystal may be unstable against one.", "The values with spin–orbit coupling rest on a further run, with no atom moved. All the others leave it out.", "The hull is built from a list of measured and predicted phases of these elements, in the same method. Most of those were relaxed by a learned potential and then loosely by DFT, which in a few left the potential's cell as it was.", "In our tests the cohesive energies of 22 transition metals missed by 0.4 eV per atom on average, and a compound carries its elements' errors in proportion.", "A label such as Ba1 counts that element's sites, in the structure's order.", "The formation energy is relative to bcc Ba, bcc W and O₂ molecules.", "In a wide-gap oxide of Ti, V, Nb, Ta, Mo or W, the gap in r²SCAN is typically 0 to 15% below the measured edge of absorption, by our tests."], "structure": {"cell": {"a": 6.153, "b": 6.293, "c": 10.643, "beta": 124.6}, "sites": [["Ba", "2a", 0, 0, 0], ["Ba", "4e", 0.2588, 0.0385, 0.7479], ["W", "2d", 0.5, 0, 0.5], ["O", "4e", 0.2006, 0.0383, 0.2911], ["O", "4e", 0.2904, 0.6759, 0.0413], ["O", "4e", 0.3897, 0.2515, 0.0584]], "relaxed_in": "r²SCAN", "before_relaxation": {"source": "a calculated one from the Alexandria database", "space_group": "P2_1/c", "cell": {"a": 6.229, "b": 6.402, "c": 10.808, "beta": 124.6}, "sites": [["Ba", "2a", 0, 0, 0], ["Ba", "4e", 0.2591, 0.0401, 0.7473], ["W", "2d", 0.5, 0, 0.5], ["O", "4e", 0.1988, 0.0404, 0.2904], ["O", "4e", 0.2877, 0.6748, 0.0411], ["O", "4e", 0.3916, 0.25, 0.0594]]}}, "values": {"formation_energy_eV_per_atom": -2.913, "energy_above_hull_meV_per_atom": 27, "cohesive_energy_eV_per_atom": 6.03, "band_gap_eV": 3.28, "gap_is_direct": false, "least_direct_gap_eV": 3.39, "density_g_per_cm3": 6.77, "volume_Å3_per_atom": 16.96, "magnetic_order": "none", "formation_energy_with_spin_orbit_eV_per_atom": -2.908, "band_gap_with_spin_orbit_eV": 3.25, "least_direct_gap_with_spin_orbit_eV": 3.36, "dimensions_of_bonding": 3, "is_polar": false, "nearest_neighbours_Å": {"W–O": 1.93, "Ba–O": 2.58}, "neighbours": {"Ba1": "6 O (2 at 2.58, 2 at 2.62 and 2 at 2.64 Å) [BaO₆ octahedron, angles 85 to 95°]", "Ba2": "8 O at 2.66 to 3.22 Å [2 more O at 3.61 to 3.70 Å]", "W": "6 O (4 at 1.93 and 2 at 1.94 Å) [WO₆ octahedron]", "O1": "1 W at 1.93 Å and 3 Ba (1 at 2.62, 1 at 2.66 and 1 at 2.76 Å)", "O2": "1 W at 1.93 Å and 4 Ba at 2.58 to 3.14 Å", "O3": "1 W at 1.94 Å and 4 Ba at 2.64 to 3.22 Å"}, "shortest_distances_of_other_pairs_Å": {"Ba–Ba": 3.63, "Ba–W": 3.65}, "lowest_mixture_of_other_formulas": [{"formula": "Ba2WO5", "space_group": "Pnma", "share_of_atoms": 0.8, "formation_energy_eV_per_atom": -2.951, "structure_is_from": "the Materials Project"}, {"formula": "BaO", "space_group": "Fm-3m", "share_of_atoms": 0.2, "formation_energy_eV_per_atom": -2.759, "structure_is_from": "the Materials Project"}], "energy_above_that_mixture_meV_per_atom": 0}, "notes_on_the_results": {"notes": ["Through its 6 O, Ba1 shares faces with 2 Ba, edges with 4 Ba, and corners with 2 Ba (Ba–O–Ba 100°) and 6 W. Through its 8 O, Ba2 shares faces with 1 Ba and 1 W, edges with 6 Ba and 2 W, and corners with 7 Ba and 1 W. Through its 6 O, W shares faces with 2 Ba, edges with 4 Ba, and corners with 8 Ba.", "The crystal lies 27 meV per atom above another structure of this formula, one built by analogy with a form of Sr₃WO₆, in space group P1. That structure has a formation energy of −2.940 eV per atom and 16.4 Å³ per atom, and is listed with 60 atoms in its primitive cell. On its own mesh of k-points, that structure's gap is 3.3 eV in r²SCAN.", "The relaxed crystal is itself among the listed phases, one from Alexandria.", "No moments survive from a start with parallel spins.", "The band gap is indirect, from the zone-boundary point k = (0, 0.5, 0.5) to Γ. The least direct gap lies at Γ. Here k is in the reciprocal axes of the conventional cell."]}, "run_times": {"relaxation_and_ground_state": ["The learned potential PET-MAD, first guess at the structure, which DFT may not use (20 atoms): 10 s on 4 vCPUs (Intel Xeon).", "r²SCAN single point, 2 runs (20 atoms): 13 s (24 k-points) and 29 s (36 k-points, spin-polarised) on 4 vCPUs (AMD EPYC).", "r²SCAN single point (20 atoms, 120 k-points): 10 s on 16 vCPUs (AMD EPYC).", "r²SCAN relaxation (20 atoms, 36 k-points, 4 steps): 10 s on 16 vCPUs (AMD EPYC).", "r²SCAN single point with band energies, 2 runs (20 atoms, 36 k-points): 11 s (bands at 40 k-points) and 17 s (bands at 85 k-points) on 16 vCPUs (AMD EPYC).", "r²SCAN single point with band energies (20 atoms, 36 k-points, bands at 15 k-points): 21 s on 4 vCPUs (AMD EPYC).", "r²SCAN+SOC single point with band energies (20 atoms, 24 k-points, bands at 14 k-points): 25 s on 16 vCPUs (AMD EPYC).", "Together these used 24 vCPU-minutes."]}}